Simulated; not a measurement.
{"formula": "CaSiN2", "space_group": "Pna2_1", "property": "relaxed structure and formation energy", "method": {"name": "r²SCAN", "program": "dft", "known_error": "On compounds other than oxides and halides in our tests, it missed measured formation enthalpies by 0.06 eV per atom and volumes by 1.6% on average. Its competing phases and elements may have used any of our builds. Put on one zero, their energies agreed within 0.13 meV per atom in nine of ten, but about one magnetic run in fifty ended in another state."}, "notes": ["The hull is built from a list of measured and predicted phases of these elements, in the same method. Most of those were relaxed by a learned potential and then loosely by DFT, which in a few left the potential's cell as it was.", "A label such as N1 counts that element's sites, in the structure's order.", "The formation energy is relative to fcc Ca, diamond Si and N₂ molecules.", "The gap in r²SCAN is typically 20 to 30% too narrow, by our tests."], "structure": {"cell": {"a": 5.264, "b": 7.29, "c": 5.165}, "sites": [["Ca", "4a", 0.0649, 0.1212, 0], ["Si", "4a", 0.0567, 0.6256, 0.028], ["N", "4a", 0.0138, 0.5728, 0.3553], ["N", "4a", 0.1233, 0.1776, 0.4657]], "relaxed_in": "r²SCAN", "before_relaxation": {"source": "a guess, made by putting other elements into a known structure and scaling its cell", "space_group": "Pna2_1", "cell": {"a": 5.592, "b": 6.857, "c": 5.291}, "sites": [["Ca", "4a", 0.0833, 0.123, 0], ["Si", "4a", 0.07, 0.6255, 0.0132], ["N", "4a", 0.0484, 0.5949, 0.36], ["N", "4a", 0.1095, 0.156, 0.4239]]}}, "values": {"formation_energy_eV_per_atom": -1.428, "energy_above_hull_meV_per_atom": 21, "cohesive_energy_eV_per_atom": 5.51, "band_gap_eV": 3.9, "gap_is_direct": false, "least_direct_gap_eV": 3.96, "density_g_per_cm3": 3.22, "volume_Å3_per_atom": 12.39, "magnetic_order": "none", "dimensions_of_bonding": 3, "is_polar": true, "nearest_neighbours_Å": {"Si–N": 1.74, "Ca–N": 2.37}, "neighbours": {"Ca": "6 N (4 at 2.37 to 2.46, 1 at 2.81 and 1 at 3.16 Å) and 4 Si at 3.12 to 3.23 Å [1 more N at 3.31 Å]", "Si": "4 N (1 at 1.74, 2 at 1.75 and 1 at 1.76 Å) [SiN₄ tetrahedron, angles 107 to 118°]", "N1": "2 Si at 1.74 and 1.75 Å (135° apart) and 3 Ca (1 at 2.37, 1 at 2.39 and 1 at 3.16 Å)", "N2": "2 Si at 1.75 and 1.76 Å (132° apart) and 3 Ca (1 at 2.40, 1 at 2.46 and 1 at 2.81 Å)"}, "shortest_distances_of_other_pairs_Å": {"Si–Si": 3.2, "Ca–Ca": 3.2}, "lowest_mixture_of_other_formulas": [{"formula": "Ca2Si5N8", "space_group": "Cc", "share_of_atoms": 0.536, "formation_energy_eV_per_atom": -1.41, "structure_is_from": "the Materials Project"}, {"formula": "Ca5Si2N6", "space_group": "C2/c", "share_of_atoms": 0.464, "formation_energy_eV_per_atom": -1.348, "structure_is_from": "the Materials Project"}], "energy_above_that_mixture_meV_per_atom": -47}, "measured": ["Measured on CaSiN2 (orthorhombic, Pbca): optical gap 4.16 eV (powder, diffuse reflection spectrum).", "Measured on CaSiN2 (orthorhombic, Pbca): optical gap 4.16 eV (approximate value, diffuse reflection spectrum).", "Measured on CaSiN2 (Pbca): volume 12.11 Å³/atom (150 K, diffraction)."], "notes_on_the_results": {"notes": ["DFT reaches this structure both by itself and after a learned potential has taken the relaxation's first steps. No distortion of lower symmetry was looked for, except any that an order of spins or orbitals brings, so the crystal may be unstable against one.", "Through its 6 N, Ca shares edges with 4 Ca and 3 Si, and corners with 4 Ca (Ca–N–Ca 144 to 157°) and 6 Si. Through its 4 N, Si shares edges with 3 Ca, and corners with 6 Ca and 4 Si (Si–N–Si 132 to 135°).", "The crystal lies 21 meV per atom above another structure of this formula, one from our own calculations in space group P2_12_12_1. That structure has a formation energy of −1.449 eV per atom and 12.3 Å³ per atom, and is listed with 16 atoms in its primitive cell. On its own mesh of k-points, that structure's gap is 3.8 eV in r²SCAN.", "Another structure of this formula, a measured one (COD 4311197) in space group Pbca, lies 6 meV per atom below the crystal.", "The relaxed crystal is itself among the listed phases, one built by analogy with a form of MgSiN₂.", "No moments survive from a start with parallel spins.", "The band gap is indirect, from Γ to a point near k = (0.2, 0.25, 0). The least direct gap lies at a point near k = (0.07, 0, 0). Here k is in the reciprocal axes of the conventional cell."]}, "run_times": {"relaxation_and_ground_state": ["The learned potential PET-MAD, first guess at the structure, which DFT may not use (16 atoms): 18 s on 4 vCPUs (AMD EPYC).", "r²SCAN single point, 3 runs (16 atoms): from 15 s (54 k-points, spin-polarised) to 17 s (200 k-points) on 4 vCPUs (AMD EPYC), summing to 47 s.", "r²SCAN relaxation, 3 runs (16 atoms): from 8 s (36 k-points, 2 steps) to 16 s (54 k-points, 6 steps) on 4 vCPUs (AMD EPYC), summing to 37 s.", "r²SCAN single point with band energies (16 atoms, 54 k-points, bands at 91 k-points): 10 s on 16 vCPUs (AMD EPYC).", "r²SCAN single point with band energies, 4 runs (16 atoms, 54 k-points): from 10 s (bands at 10 k-points) to 15 s (bands at 29 k-points) on 4 vCPUs (AMD EPYC), summing to 48 s.", "Together these used 13 vCPU-minutes."]}}